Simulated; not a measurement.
{"formula": "Lu4SiSe3", "space_group": "I4/mmm", "property": "band gap", "method": {"name": "HSE06, without phonons or spin–orbit coupling", "program": "dft", "known_error": "In our tests HSE06 closed several narrow gaps, of up to 0.3 eV, and an optical one of 0.75 eV. A zero can also be false where the real crystal has a lower symmetry."}, "notes": ["The calculation keeps the crystal's symmetry, so it could miss a gap that needs orbitals or charges to order, or atoms to pair."], "values": {"band_gap_eV": 0.0}, "structure": {"cell": {"a": 5.624, "c": 11.349}, "sites": [["Lu", "4c", 0, 0.5, 0], ["Lu", "4e", 0, 0, 0.2382], ["Si", "2a", 0, 0, 0], ["Se", "2b", 0, 0, 0.5], ["Se", "4d", 0, 0.5, 0.25]], "relaxed_in": "r²SCAN", "starting_structure": "a calculated one, made by putting other elements into a structure from the Materials Project or the Crystallography Open Database and relaxing it with the learned potential PET-OMat"}, "ground_state": {"method": "r²SCAN", "program": "dft", "energy_above_hull_meV_per_atom": 0, "band_gap_eV": 0.0, "magnetic_order": "none"}, "run_times": {"this_property": ["HSE06 single point with band energies (8 atoms, 75 k-points, bands at 7 k-points): 36 s on 16 vCPUs (Intel Xeon)."]}}